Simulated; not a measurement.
{"formula": "MoS2", "space_group": "P6_3/mmc", "property": "core-level shift in X-ray photoemission", "of": {"line": "Mo 3d", "reference": "molybdenum, in space group 229"}, "method": {"name": "r²SCAN without spin–orbit coupling, with a core electron taken out of one atom in a supercell of 54 atoms, and the valence electrons relaxed (ΔSCF). Our own script subtracts the reference crystal's result", "program": "VASP 6.6.1, with our DFT code and pydefect 0.10.1 for a charged supercell's images", "known_error": "In our tests on 31 lines of mostly covalent crystals with a gap and no oxygen or halogen, it missed the measured shifts by 0.3 eV on average, usually too high, and by about 0.9 in diamond, AlN and ZnS, while in ionic oxides most shifts were about 1 eV too high."}, "notes": ["The hole leaves the supercell charged. The screening part includes a correction of +0.14 eV for its periodic images, with the electrons' permittivity of 5.6 to 14.7 that our DFT code gives in r²SCAN.", "Counted from the valence band's top, as the known error's measurements of such crystals are too, a shift tells as much of that top as of the atom's charge. Counted from the Fermi level, as most spectra are, the line would lie higher by up to that top's real distance from the conduction band. The top is r²SCAN's, whose error differs between kinds of state, so a small shift between two crystals with unlike tops may be the functional's.", "A positive shift is a higher binding energy than the reference's. The initial-state part is from the level's depth in the ground state, and the screening part is positive where the hole is screened less well than in the reference. Satellites, vibrations and surfaces are left out.", "The level's depth is from the crystal's own cell, and the screening part from two runs of the supercell with the same settings, with the hole and without. There the hole's atom is a species of its own, and the others may have softer PAW files.", "The reference was calculated at its measured structure."], "caution": "The crystal's structure or ground state is in some doubt; see the notes after the results.", "values": {"binding_energy_from_the_valence_band_top_eV": 228.71, "binding_energy_shift_eV": 0.81, "initial_state_part_eV": 0.54, "screening_part_eV": 0.27, "counted_from": "the valence band's top", "reference_counted_from": "the Fermi level"}, "structure": {"cell": {"a": 3.176, "c": 12.514}, "sites": [["Mo", "2b", 0, 0, 0.25], ["S", "4f", "1/3", "2/3", 0.1258]], "relaxed_in": "r²SCAN+rVV10", "starting_structure": "a calculated one from the Materials Project"}, "ground_state": {"method": "r²SCAN+rVV10", "program": "our DFT code", "energy_above_hull_meV_per_atom": 5, "magnetic_order": "none"}, "notes_on_the_results": {"notes": ["The remaining notes are on the crystal's structure and ground state.", "The crystal lies 5 meV per atom above another structure of this formula, a measured one (COD 1531960) in space group P6_3/mmc too but with its atoms arranged differently.", "At its size, the gap in r²SCAN+rVV10 is typically 20 to 40% too narrow, by our tests, and can be under half the real one."]}, "run_times": {"this_property": ["Our DFT code, r²SCAN DFPT permittivity and Born charges with their ground state (6 atoms, 363 k-points, 363-point k-mesh for the density and further k-points of its own for the field's response): 5 s on 16 vCPUs (AMD EPYC).", "pydefect, image-charge correction: 2 s on 4 vCPUs (AMD EPYC).", "Its runs, timed or not, include those on its reference."]}}